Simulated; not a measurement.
{"formula": "CsH3PO3F", "space_group": "P2_1/c", "property": "refractive index and optical absorption", "method": {"name": "r²SCAN+rVV10 by independent particles, moved to HSE06's gap, without excitons, local fields, phonons or spin–orbit coupling", "program": "dft", "known_error": "In our tests on 54 crystals with direct gaps over 1.2 eV, it missed the refractive index measured below the gap by 3% on average, while Abbe numbers were about a quarter too high, and absorption near the edge was often only half the measured."}, "notes": ["The onsets share the error of HSE06's gap. In our tests on 19 crystals other than halides to which it gave over 6 eV, HSE06 missed the measured gap, mostly an edge of absorption, by 0.65 eV on average, and was usually too narrow.", "The remaining notes are on the crystal's structure and ground state.", "The gap in r²SCAN+rVV10 is typically 20 to 30% too narrow, by our tests."], "structure": {"cell": {"a": 5.521, "b": 4.825, "c": 18.029, "beta": 91.04}, "sites": [["Cs", "4e", 0.2195, 0.1689, 0.4146], ["H", "4e", 0.1688, 0.0756, 0.2271], ["H", "4e", 0.2493, 0.5317, 0.5551], ["H", "4e", 0.3214, 0.5964, 0.2422], ["P", "4e", 0.2979, 0.2256, 0.1739], ["O", "4e", 0.183, 0.1756, 0.0981], ["O", "4e", 0.2451, 0.5394, 0.1924], ["O", "4e", 0.4363, 0.6578, 0.3179], ["F", "4e", 0.2854, 0.6917, 0.5182]], "relaxed_in": "r²SCAN+rVV10", "starting_structure": "a measured one from the Crystallography Open Database"}, "values": {"refractive_index_at_long_wavelengths": 1.54, "electronic_permittivity": 2.38, "refractive_index_at_589_nm": 1.55, "refractive_index_at_589_nm_by_polarisation": {"at 30° from a": 1.54, "along b": 1.54, "at 31° from c": 1.58}, "birefringence_at_long_wavelengths": 0.034, "birefringence_at_589_nm": 0.034, "abbe_number": 77, "onset_of_direct_absorption_at_1_per_μm_eV": 8.66, "onset_above_band_gap_eV": 0.16, "onset_of_direct_absorption_at_10_per_μm_eV": 8.83, "direct_absorption_at_589_nm_per_μm": 0, "efficiency_of_an_ideal_solar_cell_0.5_μm_thick_by_direct_absorption_percent": 0.0}, "ground_state": {"method": "r²SCAN+rVV10", "program": "dft", "energy_above_hull_meV_per_atom": 8, "magnetic_order": "none"}, "notes_on_the_results": {"notes": ["Every transition is moved up by 1.14 eV, which makes the least direct gap 8.55 eV, as in HSE06. The band gap in HSE06 is 8.50 eV, and without phonons nothing is absorbed between the two.", "The transition across r²SCAN+rVV10's least direct gap, at Γ, is forbidden or nearly so: its Kane energy 2|p|²/m is under 0.01 eV. The first transition at that point whose mean Kane energy is 1 eV or more lies 0.60 eV higher.", "Some polarisation reaches 1 per μm at 8.61 eV, and at 8.73 eV all of them do, a spread of 0.12 eV. The first polarisation lies at 15° from c and the last at 28° from a, 75° apart.", "Up to 16 eV, the mean ε₂, smoothed, has peaks of 2.0 at 9.9 eV and 3.5 at 15.7 eV."]}, "run_times": {"this_property": ["HSE06 single point with band energies (36 atoms, 12 k-points, bands at 9 k-points): 39 s on 16 vCPUs (AMD EPYC).", "r²SCAN+rVV10 single point with independent-particle optics, 2 runs (36 atoms, 40 k-points): 22 s (1 k-point for the optics, 78 empty bands) and 3.6 min (119 empty bands) on 16 vCPUs (AMD EPYC).", "Together these used 74 vCPU-minutes."]}}